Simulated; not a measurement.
{"formula": "MgB2C2", "space_group": "Cmce", "property": "point defect", "of": {"defect": "interstitial H"}, "method": {"name": "r²SCAN supercell at one k-point, searched from several starting structures in PBEsol, corrected for its size, and set against HSE06's band edges", "program": "VASP 6.6.1, with our DFT code for the band edges and the permittivity, and pydefect 0.10.1 for the correction", "known_error": "Hydrogen's levels were 0.07 eV from measured ones on average in eight semiconductors; formation energies were 0.5 eV off for Schottky and Frenkel pairs, nearly all in halides, and a like calculation of neutral oxygen vacancies was 0.8 eV off."}, "notes": ["Charges from +1 to −1 were calculated, in a supercell of 120 atoms whose images lie 10.3 Å apart. There, at one mean-value k-point, away from Γ, VASP relaxed ten defect structures with PBEsol, and then, with r²SCAN, the best at each charge that the defect held. A relaxation stops, often at its first step in the second functional, once it is predicted to gain under 4 meV more in the first or 8 meV in the second, and that gain is counted. One that runs out of steps may have up to 50 meV left. The size correction (after Kumagai and Oba) uses a static permittivity of 9.4 to 14.5 by axis.", "H₂ is taken as no richer than at 1000 K and 1 bar, and all else is at 0 K.", "Only its likeliest places were calculated, so a lower one may have been missed. Only the nearest neighbours are listed, so longer bonds may be left out.", "The remaining notes are on the crystal's structure and ground state.", "The gap in r²SCAN is typically 20 to 30% too narrow, by our tests."], "values": {"host_band_gap_eV": 1.89, "stable_charges": [1, -1], "transition_levels": [{"charges": "+1/-1", "above_valence_band_eV": 1.32, "below_conduction_band_eV": 0.57}], "formation_energy_with_fermi_level_at_valence_band_top_eV": {"+1": 0.44, "-1": 3.08}, "formation_energy_with_fermi_level_in_mid_gap_eV": 1.38, "growth_for_these_energies": {"favours_the_defect": "most", "chemical_potentials_from_elements_at_0_K_eV": {"H": -0.71}, "in_equilibrium_with": ["H₂ gas at 1000 K and 1 bar"]}}, "structure": {"cell": {"a": 10.881, "b": 9.429, "c": 7.413}, "sites": [["Mg", "8d", 0.1523, 0, 0], ["Mg", "8f", 0, 0.221, 0.4893], ["B", "8e", 0.25, 0.0941, 0.25], ["B", "8f", 0, 0.0883, 0.2242], ["B", "16g", 0.1278, 0.1592, 0.7448], ["C", "8e", 0.25, 0.4267, 0.25], ["C", "8f", 0, 0.0795, 0.7696], ["C", "16g", 0.1245, 0.1746, 0.2238]], "relaxed_in": "r²SCAN", "starting_structure": "a calculated one from the Materials Project"}, "ground_state": {"method": "r²SCAN", "program": "our DFT code", "energy_above_hull_meV_per_atom": 0, "magnetic_order": "none"}, "notes_on_the_results": {"notes": ["Aligned by the mean electrostatic potential, HSE06's valence-band top lies 0.53 eV below r²SCAN's, and its conduction-band bottom 0.06 eV above r²SCAN's, whose gap is 1.31 eV with the supercell's settings. Unless it is said below, a deep level stays put while those edges move, so its depth changes by that edge's shift.", "The level (+1/−1) takes more than one electron at once (negative U), and there the charge 0 lies 0.52 eV higher by a hydrogen-like estimate.", "At a charge of +1, it has 1 C at 1.14 Å. At a charge of −1, it has 1 B at 1.29 Å and 1 Mg at 1.80 Å."]}, "run_times": {"this_property": ["Our DFT code, r²SCAN single point (40 atoms, 32 k-points): 12 s on 4 vCPUs (AMD EPYC).", "Our DFT code, HSE06 single point with band energies (40 atoms, 48 k-points, bands at 3 k-points): 4.1 min on 16 vCPUs (AMD EPYC).", "Our DFT code, r²SCAN single point with band energies (40 atoms, 48 k-points, bands at 4 k-points): 7 s on 16 vCPUs (AMD EPYC).", "Our DFT code, r²SCAN DFPT Γ-point phonons, permittivity and Born charges with their ground state (40 atoms, 72 k-points, further k-points of its own for the field's response): 3.1 min on 16 vCPUs (AMD EPYC).", "pydefect, finite-size charge corrections, 10 runs: 2 to 4 s each on 4 vCPUs, summing to 24 s.", "Its runs, timed or not, include those on the perfect crystal, and any on an element, but not those behind its hull of competing phases."]}}